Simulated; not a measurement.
{"formula": "Ca5Cu", "space_group": "Pmma", "property": "magnetic ground state among collinear orders", "method": {"name": "r²SCAN", "program": "dft", "known_error": "On metals with no moment on V to Ni or in an f shell in our tests, it told rightly whether a magnet has a net moment or is an antiferromagnet in 4 of 7, gave moments to 7 of 18 that have no magnetic order, and made weak magnets' moments several times too large. Its competing phases and elements may have used any of our builds. Put on one zero, their energies agreed within 0.13 meV per atom in nine of ten, but about one magnetic run in fifty ended in another state."}, "notes": ["The moments are spins alone, and a site's is that within a sphere whose radius is about 0.4 of its atom's shortest bond.", "A label such as Ca1 counts that element's sites, in the structure's order.", "The polarisation is averaged over about 0.1 eV."], "caution": "Some of these results are doubtful; see the notes after them.", "values": {"magnetic_order": "ferromagnetic", "kind_of_order_is_decided_in_this_method": false, "net_moment_μB_per_formula_unit": 0.74, "magnetisation_T": 0.04, "site_moments_μB": {"Ca1": 0.06, "Ca2": 0.09, "Ca3": 0.03}, "spin_polarisation_at_fermi_level_percent": 15}, "structure": {"cell": {"a": 10.921, "b": 4.237, "c": 9.381}, "sites": [["Ca", "2a", 0, 0, 0], ["Ca", "2e", 0.25, 0, 0.4012], ["Ca", "2f", 0.25, 0.5, 0.0551], ["Ca", "4j", 0.0765, 0.5, 0.6881], ["Cu", "2e", 0.25, 0, 0.8206]], "relaxed_in": "r²SCAN", "starting_structure": "a calculated one from the Alexandria database"}, "ground_state": {"method": "r²SCAN", "program": "dft", "energy_above_hull_meV_per_atom": 49}, "notes_on_the_results": {"notes": ["By their coarse meshes of k-points, the list's energies can be several meV off.", "The magnetic order is undecided, since a rougher run with opposed spins, which are slight within the atomic spheres, ended near or below parallel spins and wasn't followed up. The values are for the lowest of the other states. DFT often gives a metal weak moments that the real one lacks, so this one's may not be real.", "No state is clearly lower than this one, of those found from seven collinear starts. The list's distances and energies, per magnetic atom, are from rougher runs with fewer k-points, on the structure relaxed from parallel spins. With the two compared states relaxed and with the full k-points, the best other state lies 12.5 meV per magnetic atom higher. Most of the moment lies outside the spheres of the atoms that count as magnetic, so these energies aren't couplings between those atoms' spins. One rougher run, whose opposed spins are slight within the atomic spheres, ended 0.2 meV per magnetic atom above parallel spins, and isn't counted among the other states. So parallel spins may lead by less or not at all. The atoms that count as magnetic here are 2/5 of the Ca."]}}